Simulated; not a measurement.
{"formula": "Rh2Pd2Pt", "space_group": "Cmcm", "property": "optical response and colour of a metal", "method": {"name": "r²SCAN", "program": "dft", "known_error": "In our tests on 21 metals, its reflectance near 633 nm missed the measured one by 4 percentage points in the median, but by 19 to 28 in copper, TiN and AuAl₂, and in an earlier test by 38 in VN."}, "notes": ["The spectrum is that of independent particles, without local fields or spin–orbit coupling. The free electrons' damping isn't calculated, but taken as 0.1 eV. The transitions between bands are smeared by 0.1 eV, and their lifetimes, which would smooth peaks and dips, are left out.", "A reflectance is a flat surface's at normal incidence, and the colour is that of its mirror reflection in daylight. They and ε are means over polarisations. The film is free-standing and has that mean ε, and the sunlight is AM1.5G. The sphere is far smaller than the wavelength, and a value for a range is a mean over photon energy.", "The lowest plasmon is taken as the first energy at which ε₁ rises through zero with an ε₂ under 2, or under 5 if that zero is sharp. The strongest peak of energy loss can lie far higher. Over 8 eV ε₁ often grazes zero, so the plasmon can be many eV wide, and another zero could have counted. Its energy hasn't been tested against measurement."], "values": {"unscreened_plasma_energy_of_free_electrons_eV": 5.76, "least_unscreened_plasma_energy_over_polarisations_eV": 4.74, "polarisation_of_plasmon_and_onset": "along a", "lowest_plasmon_eV": 8.26, "interband_onset_eV": null, "reflectance_percent": {"450 nm": 75, "550 nm": 79, "633 nm": 81, "650 nm": 81}, "permittivity_at_633_nm": {"ε1": -29, "ε2": 24}, "interband_ε2": {"0.5 eV": 268, "0.75 eV": 118, "1 eV": 59, "1.25 eV": 43, "1.5 eV": 35, "2 eV": 23, "3 eV": 12, "5 eV": 4.1}, "plasmonic_quality_−ε1/ε2_at_633_nm": 1.2, "colour_CIELAB": {"L*": 91, "a*": 0, "b*": 3, "C*": 3}, "sunlight_absorbed_by_an_opaque_piece_percent": 18, "daylight_through_a_10_nm_film_percent": 15, "width_of_hyperbolic_range_eV": 0.0, "absorption_of_a_small_sphere_in_water_um2_per_um3": {"400 to 700 nm": 8.5, "700 to 1350 nm": 1.6}, "mean_interband_ε2_from_800_to_2500_nm": 88}, "structure": {"cell": {"a": 3.864, "b": 19.467, "c": 3.858}, "sites": [["Rh", "4c", 0, 0.1548, 0.25], ["Rh", "4c", 0, 0.7502, 0.25], ["Pd", "4c", 0, 0.5517, 0.25], ["Pd", "4c", 0, 0.9479, 0.25], ["Pt", "4c", 0, 0.3465, 0.25]], "relaxed_in": "r²SCAN", "starting_structure": "a calculated one from the Alexandria database"}, "ground_state": {"method": "r²SCAN", "program": "dft", "energy_above_hull_meV_per_atom": 17, "magnetic_order": "none"}, "notes_on_the_results": {"notes": ["The free electrons' plasma energy is 5.76 eV (6.4 along a, 4.7 along b and 6.0 along c). The plasmon is given for light polarised along a, where the crystal conducts best. With the transitions between bands, the lowest plasmon lies at 8.26 eV, where that polarisation's ε₁ rises through zero and ε₂, with the free electrons' part, is 1.8.", "For light polarised along a, the ε₂ of the transitions between bands is already over 1 at 0.3 eV, the lowest energy that is looked at, so no onset is given. A clear window, in which it stays under 1 just above the plasmon, is looked for only where the plasmon lies under 5 eV.", "The absorption of a small sphere of it in water has no strong, clear peak between 0.5 and 5 eV, but rises to 126 μm² per μm³ by 5 eV. The sphere's plasmon needs ε₁ near −3.5 and a small ε₂."]}, "run_times": {"this_property": ["r²SCAN single point with independent-particle optics (10 atoms, 480 k-points, 187 bands, k·p interpolation between the k-points): 5.0 min on 4 vCPUs (AMD EPYC)."]}}